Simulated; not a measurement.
{"formula": "C9H9CrNO7", "space_group": "Cc", "property": "refractive index and optical absorption", "method": {"name": "r²SCAN+rVV10 by independent particles, moved to HSE06's gap, without excitons, local fields, phonons or spin–orbit coupling", "program": "dft", "known_error": "In our tests on three crystals of molecules or rare-gas atoms the refractive index was 6 to 9% too high, partly because their relaxed cells are denser than the measured ones."}, "notes": ["The onsets rest on HSE06's gap, which is too narrow in such crystals, and leave out excitons, which lower a real edge and so take back much of that error, or reverse it. In our two tests, that gap lay 0.3 and 0.4 eV above the measured edge of absorption.", "The remaining notes are on the crystal's structure and ground state.", "In a crystal of molecules, the gap in r²SCAN+rVV10 was typically 35 to 45% narrower than by G₀W₀ in our tests."], "values": {"refractive_index_at_long_wavelengths": 1.8, "electronic_permittivity": 3.25, "refractive_index_at_589_nm": 1.87, "refractive_index_at_589_nm_by_polarisation": {"at 8° from a": 1.78, "along b": 1.9, "nearly perpendicular to the ab plane": 1.93}, "birefringence_at_long_wavelengths": 0.117, "birefringence_at_589_nm": 0.153, "abbe_number": 15, "onset_of_direct_absorption_at_1_per_μm_eV": 3.81, "onset_above_band_gap_eV": 0.02, "onset_of_direct_absorption_at_10_per_μm_eV": 3.86, "direct_absorption_at_589_nm_per_μm": 0, "efficiency_of_an_ideal_solar_cell_0.5_μm_thick_by_direct_absorption_percent": 0.2}, "structure": {"cell": {"a": 12.717, "b": 15.052, "c": 6.683, "beta": 115.96}, "sites": [["N", "4a", -0.0022, 0.088, 0.0001], ["H", "4a", 0.0252, 0.3888, 0.7869], ["H", "4a", 0.022, 0.036, 0.1087], ["H", "4a", 0.053, 0.4111, 0.5556], ["H", "4a", 0.0864, 0.1909, 0.9245], ["H", "4a", 0.1498, 0.1569, 0.2055], ["H", "4a", 0.3374, 0.0717, 0.813], ["H", "4a", 0.3842, -0.0027, 0.0413], ["H", "4a", 0.4631, 0.439, 0.3453], ["H", "4a", 0.478, 0.187, 0.0608], ["Cr", "4a", 0.3636, 0.3342, 0.5403], ["C", "4a", 0.106, 0.1334, 0.0345], ["C", "4a", 0.1879, 0.0746, 0.9852], ["C", "4a", 0.2512, 0.2666, 0.5697], ["C", "4a", 0.2688, 0.4354, 0.4933], ["C", "4a", 0.2904, 0.3158, 0.2276], ["C", "4a", 0.3758, 0.0673, 0.9945], ["C", "4a", 0.4284, 0.3616, 0.8441], ["C", "4a", 0.4518, 0.228, 0.5957], ["C", "4a", 0.4895, 0.1168, 0.1067], ["O", "4a", 0.1591, 0.0055, 0.8811], ["O", "4a", 0.1817, 0.2217, 0.5869], ["O", "4a", 0.2078, 0.4948, 0.4707], ["O", "4a", 0.2409, 0.3073, 0.0387], ["O", "4a", 0.2941, 0.1094, 0.0641], ["O", "4a", 0.4602, 0.3803, 0.0287], ["O", "4a", 0.4997, 0.1609, 0.634]], "relaxed_in": "r²SCAN+rVV10", "starting_structure": "a measured one from the Crystallography Open Database"}, "ground_state": {"method": "r²SCAN+rVV10", "program": "dft", "energy_above_hull_meV_per_atom": 318, "magnetic_order": "none"}, "notes_on_the_results": {"notes": ["Every transition is moved up by 0.95 eV, which makes the least direct gap 3.81 eV, as in HSE06. That is also its band gap, to within 0.02 eV.", "The transition across r²SCAN+rVV10's least direct gap, at Γ, is weak: its Kane energy 2|p|²/m is 0.62 eV, as a mean over polarisations. That is summed over the 2 transitions within about 0.03 eV of the lowest. The first transition at that point whose mean Kane energy is 1 eV or more lies 1.14 eV higher. But absorption is strong just above that gap, so the transition across the least direct gap doesn't describe the edge.", "The polarisations' onsets lie close together: their spread, from where one reaches 1 per μm to where all do, is 0.02 eV.", "Up to 11 eV, the mean ε₂, smoothed by 0.1 eV, has 7 peaks, of which the lowest in energy and the most prominent are 3.8 at 4.1 eV, 11 at 5.3 eV, 2.7 at 5.9 eV and 2.6 at 6.4 eV.", "The remaining notes are on the crystal's structure and ground state.", "Its volume ends 6% smaller than in the measured structure from which it began. The calculation leaves out thermal and zero-point expansion."]}, "run_times": {"this_property": ["HSE06 single point with band energies (54 atoms, 18 k-points, bands at 4 k-points): 69 s on 32 vCPUs (Intel Xeon).", "r²SCAN+rVV10 single point with independent-particle optics (54 atoms, 36 k-points, 252 bands, k·p interpolation between the k-points): 1.8 min on 16 vCPUs (Intel Xeon).", "r²SCAN+rVV10 single point with independent-particle optics (54 atoms, 36 k-points, 1 k-point for the optics, 87 empty bands): 53 s on 16 vCPUs (Intel Xeon).", "Together these used 80 vCPU-minutes."]}}